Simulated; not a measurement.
{"formula": "Sr2BiScO6", "space_group": "P2_1/c", "property": "effective masses", "method": {"name": "r²SCAN without spin–orbit coupling or phonons, as the bare bands' conductivity masses, averaged over each edge's carriers at 300 K", "program": "The DFT code and BoltzTraP2 26.3.1"}, "notes": ["A carrier's mass is the harmonic mean over directions.", "The distance to the next band is the least at one k-point, among the states within 0.1 eV of the edge.", "Spin–orbit coupling on its heavy atoms can change the masses markedly.", "Coordinates of k are in the reciprocal axes of the conventional cell.", "The remaining notes are on the crystal's structure and ground state.", "The gap in r²SCAN is typically 20 to 30% too narrow, by our tests."], "caution": "Some of these results are doubtful; see the notes after them.", "values": {"electron_mass_mₑ": 0.69, "electron_masses_by_direction_mₑ": {"at 6° from the normal to the ab plane": 0.65, "along b": 0.68, "at 6° from a": 0.73}, "electron_density_of_states_mass_mₑ": 0.83, "effective_density_of_conduction_states_at_300_K_per_cm3": 1.9e+19, "conduction_bottom_at": "Γ", "distance_to_the_next_conduction_band_eV": 0.0, "hole_mass_mₑ": 4.3, "hole_masses_by_direction_mₑ": {"at 4° from the normal to the ab plane": 4.0, "along b": 4.4, "at 4° from a": 4.6}, "hole_density_of_states_mass_mₑ": 11, "effective_density_of_valence_states_at_300_K_per_cm3": 9.1e+20, "valence_top_at": "near k = (0.34, 0.31, −0.28)", "distance_to_the_next_valence_band_eV": 0.0}, "structure": {"cell": {"a": 5.784, "b": 5.827, "c": 10.031, "beta": 125.2}, "sites": [["Sr", "4e", 0.2572, 0.0334, 0.7501], ["Bi", "2a", 0, 0, 0], ["Sc", "2d", 0.5, 0, 0.5], ["O", "4e", 0.1758, 0.0187, 0.2499], ["O", "4e", 0.2512, 0.7135, 0.0391], ["O", "4e", 0.3257, 0.2134, 0.0391]], "relaxed_in": "r²SCAN", "starting_structure": "a calculated one from the Alexandria database"}, "ground_state": {"method": "r²SCAN", "program": "dft", "energy_above_hull_meV_per_atom": 0, "magnetic_order": "none"}, "notes_on_the_results": {"notes": ["HSE06 puts the valence top at zone-boundary point k = (0.5, 0, 0), so the holes' masses may differ from these."], "on_the_method": {"known_error": "We have no test on bands as narrow as its holes', whose masses depend strongly on the functional, and whose real carriers often hop as small polarons, while in our tests the electrons' masses of 12 semiconductors were 8% off HSE06's."}}, "run_times": {"this_property": ["r²SCAN single point with band energies, 5 runs (20 atoms, 36 k-points): from 13 s (bands at 63 k-points) to 45 s (bands at 320 k-points) on 16 vCPUs, summing to 2.7 min.", "r²SCAN single point with band energies, 2 runs (20 atoms, 36 k-points): 16 s (bands at 1 k-point) and 23 s (bands at 22 k-points) on 4 vCPUs (AMD EPYC).", "BoltzTraP2, band interpolation and Boltzmann transport (20 atoms, 12 bands, 587 irreducible k-points): 29 s on 4 vCPUs (AMD EPYC).", "Together these used 48 vCPU-minutes."]}}